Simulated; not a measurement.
{"formula": "Cu2Sn3", "space_group": "P6_3/mmc", "property": "electric field gradients and quadrupole couplings", "method": {"name": "r²SCAN", "program": "dft", "known_error": "In our tests on 74 crystals, 83 quadrupole couplings of various elements lay typically 10% from the measured ones, and within 25% four times in five, though small ones can be far off."}, "notes": ["The gradients are for atoms at rest. Vzz is the tensor's principal value of largest size. A coupling is the size of eQVzz/h, for the isotope's tabulated quadrupole moment Q (Stone, IAEA, INDC(NDS)-0833, 2021). A site's number counts its element's sites in the structure's order.", "Spin–orbit coupling is left out, which can move the gradients at and beside Sn. In our tests it moved some heavy elements' by next to nothing, and Bi's in Bi₂Se₃ by over half.", "The remaining notes are on the crystal's structure and ground state.", "r²SCAN puts grey tin, the reference for Sn, about 0.1 eV per atom too far below white tin, the metal (against the real difference in Mehl et al., arXiv:2010.07168). So a metal's formation energy can be about 0.1 eV too high for each Sn atom, as our fit to measured intermetallics also finds, with a wide scatter. That changes its energy above the hull only where elemental Sn is a competing phase."], "caution": "Some of these results are doubtful; see the notes after them.", "structure": {"cell": {"a": 4.34, "c": 12.655}, "sites": [["Cu", "4f", "1/3", "2/3", 0.1506], ["Sn", "2b", 0, 0, 0.25], ["Sn", "4f", "1/3", "2/3", 0.5709]], "relaxed_in": "r²SCAN", "starting_structure": "a calculated one from the Alexandria database"}, "values": {"sites": {"Cu": {"Vzz_1e21_V_per_m2": -1.27, "asymmetry": 0.0, "Vzz_axis": "along c (along its bonds to Cu and Sn)", "isotope": "63Cu", "quadrupole_coupling_size_MHz": 6.74, "highest_NQR_line_MHz": 3.37}, "Sn1": {"Vzz_1e21_V_per_m2": 8.22, "asymmetry": 0.0}, "Sn2": {"Vzz_1e21_V_per_m2": 4.14, "asymmetry": 0.0}}}, "ground_state": {"method": "r²SCAN", "program": "dft", "energy_above_hull_meV_per_atom": 72, "magnetic_order": "none"}, "notes_on_the_results": {"notes": ["By Löwdin's projections, Cu's d orbitals hold 9.73 electrons, and dxy + dx²−y² − (dxz + dyz)/2 − dz² is 0.00, with z along the axis of Vzz. These counts move charge from anions to cations, so they compare only between sites with like neighbours, and to about 0.03 electron. A positive imbalance makes Vzz more positive, but uneven p orbitals, which aren't counted, often outweigh it.", "At Sn1 and Sn2, a coarser mesh of k-points may change the gradient by up to a quarter, or by 0.04 × 10²¹ V/m² where it is small."]}, "run_times": {"this_property": ["r²SCAN single point with electric field gradients (10 atoms, 2,527 k-points): 8 s on 16 vCPUs (AMD EPYC).", "r²SCAN single point with electric field gradients (10 atoms, 1,125 k-points): 39 s on 4 vCPUs (Intel Xeon).", "r²SCAN single point (10 atoms, 576 k-points): 42 s on 4 vCPUs (Intel Xeon).", "Together these used 7.5 vCPU-minutes."]}}